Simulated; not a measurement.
{"formula": "K2NaRuF6", "space_group": "P2_1/c", "property": "orbital make-up of the electronic states", "method": {"name": "r²SCAN, with Löwdin's projections of the states", "program": "our DFT code", "known_error": "In our tests on 61 crystals, our DFT code and VASP agreed within 0.05 eV on a centre and 1 point on a share nine times in ten, but another choice of orbitals often changes a share by 10 to 60% of itself, and typically moves a centre by 0.1 eV, or by 0.3 for an early metal's d and 0.7 for a metal's p."}, "notes": ["Our DFT code projects the states on free atoms' orbitals, made orthogonal by Löwdin's method, and our own script averages over energy, so counts and shares are approximate.", "A shell's centre is the mean energy of the middle 80% of its filled states, over all its element's atoms, and its marks are the means around their 10% and 90% points. Its count includes its share of the bonds, so a formally empty shell has one too.", "What a shell has below the lowest energy that is counted, as in the 2s bands of N, O and F, is left out, so its count can be short.", "Energies are from the valence-band top, and states are counted down to −12 eV, or −17 for K 3p. A shell may have gaps between its marks, so its centre is a mean and needn't be a level. Weight in a distant band can pull a mark far out, and the centre too.", "The shares of the highest filled and the lowest empty state are means over any states that are degenerate with them. Those within 0.3 eV can differ, since a flatter band nearby can outweigh that state.", "The rest of the states lies in shells that aren't named, such as most elements' outer s, or in no orbital, as between the atoms. Most metals' empty p shells aren't projected on, so their neighbours' counts and shares take in part of that weight.", "The remaining notes are on the crystal's structure and ground state.", "r²SCAN can choose the wrong magnetic order, or give one to a crystal that really has none."], "caution": "The crystal's structure or ground state is in some doubt; see the notes after the results.", "structure": {"cell": {"a": 5.848, "b": 5.846, "c": 10.353, "beta": 124.48}, "sites": [["K", "4e", 0.2498, 0.0116, 0.75], ["Na", "2a", 0, 0, 0], ["Ru", "2d", 0.5, 0, 0.5], ["F", "4e", 0.242, 0.0016, 0.2608], ["F", "4e", 0.2346, 0.6964, 0.0096], ["F", "4e", 0.3135, 0.2248, 0.0096]], "relaxed_in": "r²SCAN", "starting_structure": "a calculated one from the Open Quantum Materials Database"}, "values": {"filled_shells": {"K 3p": {"electrons_per_atom": 6.0, "centre_eV": -13.35, "lower_mark_eV": -13.4, "upper_mark_eV": -13.3}, "Ru 4d": {"electrons_per_atom": 6.0, "centre_eV": -2.38, "lower_mark_eV": -6.8, "upper_mark_eV": -0.1}, "F 2p": {"electrons_per_atom": 5.7, "centre_eV": -5.23, "lower_mark_eV": -6.6, "upper_mark_eV": -4.2}}, "shares_within_0.3_eV_of_the_valence_band_top_percent": {"Ru 4d": 80, "F 2p": 19, "the rest": 1}, "shares_within_0.3_eV_of_the_conduction_band_bottom_percent": {"Ru 4d": 83, "F 2p": 16, "the rest": 1}, "shares_of_the_highest_filled_state_percent": {"Ru 4d": 79, "F 2p": 20, "the rest": 1}, "shares_of_the_lowest_empty_state_percent": {"Ru 4d": 83, "F 2p": 15, "the rest": 2}}, "ground_state": {"method": "r²SCAN", "program": "our DFT code", "energy_above_hull_meV_per_atom": 0, "magnetic_order": "antiferromagnetic", "kind_of_order_is_decided_in_this_method": false}, "notes_on_the_results": {"notes": ["The highest energy at which K 3p holds most of the states is −13.25 eV, and the next band begins 5.80 eV above that.", "The remaining notes are on the crystal's structure and ground state.", "The magnetic order is undecided, since the lowest states are too close to rank with confidence.", "The gap depends on the order: in r²SCAN and on the same k-points, another state, with a net moment of 1.0 μB per formula unit, has a gap that is 0.06 eV narrower.", "Without a U, the gap in r²SCAN of a compound with moments on an open d shell can be several times too narrow.", "The ground state leaves out spin–orbit coupling, which is strong on Ru, and can change or remove the moments, and with them the order and any gap."]}, "run_times": {"this_property": ["Our DFT code, r²SCAN single point with density of states (40 atoms, 4×4×4 k-mesh, 7×7×7 k-mesh for the density of states, spin-polarised): 5.9 min on 16 vCPUs (Intel Xeon)."]}}